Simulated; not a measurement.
{"formula": "SrMg2Si", "space_group": "P4/nmm", "property": "electric field gradients and quadrupole couplings", "method": {"name": "r²SCAN", "program": "dft", "known_error": "In our tests on 74 crystals, 83 quadrupole couplings of various elements lay typically 10% from the measured ones, and within 25% four times in five, though small ones can be far off."}, "notes": ["The gradients are for atoms at rest. Vzz is the tensor's principal value of largest size. A coupling is the size of eQVzz/h, for the isotope's tabulated quadrupole moment Q (Stone, IAEA, INDC(NDS)-0833, 2021). A site's number counts its element's sites in the structure's order."], "caution": "Some of these results are doubtful; see the notes after them.", "values": {"sites": {"Sr": {"Vzz_1e21_V_per_m2": 4.72, "asymmetry": 0.0, "isotope": "87Sr", "quadrupole_coupling_size_MHz": 34.8, "highest_NQR_line_MHz": 5.8}, "Mg1": {"Vzz_1e21_V_per_m2": -0.29, "asymmetry": 0.0, "Vzz_axis": "along c", "isotope": "25Mg", "quadrupole_coupling_size_MHz": 1.38, "highest_NQR_line_MHz": 0.414}, "Mg2": {"Vzz_1e21_V_per_m2": -0.99, "asymmetry": 0.0, "Vzz_axis": "along c (towards a neighbouring Si)", "isotope": "25Mg", "quadrupole_coupling_size_MHz": 4.78, "highest_NQR_line_MHz": 1.43}, "Si": {"Vzz_1e21_V_per_m2": 2.56, "asymmetry": 0.0}}}, "structure": {"origin_choice": 2, "cell": {"a": 4.447, "c": 10.523}, "sites": [["Sr", "2c", 0.25, 0.25, 0.2513], ["Mg", "2a", 0.75, 0.25, 0], ["Mg", "2c", 0.25, 0.25, 0.5741], ["Si", "2c", 0.25, 0.25, 0.8437]], "relaxed_in": "r²SCAN", "starting_structure": "a calculated one from the Alexandria database"}, "ground_state": {"method": "r²SCAN", "program": "dft", "energy_above_hull_meV_per_atom": 72, "magnetic_order": "none"}, "notes_on_the_results": {"notes": ["At Sr and Si, a coarser mesh of k-points may change the gradient by up to a quarter, or by 0.04 × 10²¹ V/m² where it is small."]}, "run_times": {"this_property": ["r²SCAN single point with electric field gradients (8 atoms, 1,960 k-points): 8 s on 16 vCPUs (AMD EPYC).", "r²SCAN single point with electric field gradients (8 atoms, 968 k-points): 11 s on 4 vCPUs (AMD EPYC).", "Together these used 2.9 vCPU-minutes."]}}